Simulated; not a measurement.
{"formula": "BaLa(BO3)2", "space_group": "C2/c", "property": "phonon spectrum", "method": {"name": "harmonic phonons by finite displacements in r²SCAN", "program": "The DFT code for the forces and phonopy 4.13 for the interpolation, with our own scripts for the force constants and sums", "known_error": "In our tests on crystals that r²SCAN makes magnetic metals, the highest optical frequency at Γ, without any longitudinal shift, was typically 4% from the measured one and at worst 19% (12 crystals), but it gave a stable ferromagnet (hcp Co) a large imaginary mode in two programs."}, "notes": ["The force constants are from frozen waves at 6 distinct wavevectors, on a superlattice that is at least 13 Å across. The softest waves were calculated again with more k-points.", "The electrons are smeared by 0.15 eV, which weakens any anomaly that comes from the Fermi surface.", "The sums over the modes are given whether or not the crystal survives to each temperature, and leave out anharmonicity, thermal expansion, the electrons' part and the spins' part.", "The k-points can move a metal's low modes far: in our tests a denser mesh raised one by half in one metal, and made a large imaginary one real in another.", "The spectrum is that of this magnetic state, and weak moments that the real metal lacks could hide an instability.", "An instability that the Fermi surface causes between the calculated wavevectors could be missed, as could a weak one to a uniform strain.", "The Debye temperature is that of a Debye spectrum with the same mean frequency, and can lie far from the usual one, which rests on the sound waves.", "The dispersion's lines are in the reciprocal axes of the conventional cell, and run from Γ up to the wave that doubles the primitive cell. A point with * is interpolated, which is least sure for the lowest branches, and can make a real mode imaginary.", "Wavevectors q are in the reciprocal axes of the conventional cell. After ≡ comes the shortest equivalent one.", "The remaining notes are on the crystal's structure and ground state.", "r²SCAN can give a metal moments that are too large, or that the real one lacks, and can choose the wrong order."], "caution": "Some of these results are doubtful; see the notes after them.", "values": {"has_imaginary_modes": false, "highest_frequency_cm-1": 1246, "optical_frequencies_at_gamma_cm-1": [60, 64, 66, 71, 83, 84, 85, 96, 108, 116, 124, 135, 150, 152, 155, 161, 163, 170, 173, 187, 188, 194, 201, 207, 210, 213, 224, 230, 236, 238, 243, 309, 319, 449, 451, 473, 474, 476, 484, 498, 533, 718, 722, 722, 726, 866, 874, 876, 941, 1194, 1201, 1204, 1214, 1221, 1237, 1240, 1244], "frequencies_at_zone_boundary_cm-1": {"q = (1, 0, 0) ≡ (0, 1, 0)": [28, 37, 57, 63, 74, 77, 79, 79, 86, 91, 94, 105, 110, 110, 125, 132, 147, 156, 171, 173, 176, 180, 180, 189, 195, 199, 211, 213, 220, 221, 239, 243, 259, 260, 324, 325, 453, 462, 465, 468, 468, 471, 482, 484, 720, 722, 723, 729, 868, 879, 892, 899, 1192, 1201, 1208, 1213, 1233, 1237, 1241, 1243], "q = (1/2, 1/2, 0)": [32, 49, 54, 56, 64, 68, 71, 79, 82, 89, 91, 116, 119, 124, 132, 141, 144, 156, 159, 161, 174, 175, 189, 189, 195, 195, 210, 212, 216, 220, 232, 236, 251, 259, 313, 314, 458, 461, 464, 471, 473, 476, 486, 509, 720, 721, 723, 726, 878, 881, 893, 905, 1197, 1201, 1201, 1209, 1229, 1238, 1240, 1246], "q = (0, 0, 1/2)": [38, 38, 49, 49, 65, 65, 71, 71, 86, 86, 109, 109, 127, 127, 136, 136, 145, 145, 157, 157, 172, 172, 190, 190, 199, 199, 212, 212, 222, 222, 230, 230, 267, 267, 293, 293, 452, 452, 473, 473, 481, 481, 504, 504, 720, 720, 724, 724, 879, 879, 908, 908, 1194, 1194, 1210, 1210, 1233, 1233, 1241, 1241], "q = (1, 0, 1/2)": [41, 41, 63, 63, 74, 74, 81, 81, 92, 92, 95, 95, 112, 112, 133, 133, 157, 157, 167, 167, 176, 176, 187, 187, 195, 195, 213, 213, 226, 226, 236, 236, 287, 287, 302, 302, 451, 451, 466, 466, 471, 471, 486, 486, 721, 721, 725, 725, 876, 876, 894, 894, 1201, 1201, 1208, 1208, 1232, 1232, 1241, 1241], "q = (1/2, 1/2, 1/2)": [43, 47, 51, 58, 61, 72, 79, 81, 83, 90, 99, 104, 122, 126, 129, 143, 150, 152, 153, 166, 170, 180, 182, 189, 199, 200, 210, 212, 219, 222, 232, 232, 273, 282, 290, 292, 458, 462, 464, 469, 471, 476, 497, 512, 720, 722, 723, 724, 866, 868, 901, 917, 1195, 1198, 1206, 1211, 1232, 1233, 1240, 1244]}, "dispersion_cm-1": {"(ζ, 0, 0)": {"ζ = 0": [0, 0, 0, 60, 64, 66, 71, 83, 84, 85, 96, 108, 116, 124, 135, 150, 152, 155, 161, 163, 170, 173, 187, 188, 194, 201, 207, 210, 213, 224, 231, 236, 238, 243, 309, 319, 449, 451, 473, 474, 476, 484, 498, 533, 718, 722, 722, 726, 866, 874, 876, 941, 1194, 1201, 1204, 1214, 1221, 1237, 1240, 1244], "ζ = 1/2*": [49, 50, 52, 60, 63, 64, 72, 75, 77, 92, 95, 114, 120, 122, 129, 144, 145, 151, 164, 166, 173, 177, 186, 188, 191, 199, 210, 216, 219, 223, 227, 242, 251, 257, 315, 315, 449, 453, 473, 473, 475, 477, 487, 504, 721, 721, 724, 726, 878, 879, 888, 911, 1197, 1198, 1206, 1211, 1228, 1235, 1242, 1245], "ζ = 1": [28, 37, 57, 63, 74, 77, 79, 79, 86, 91, 94, 105, 110, 110, 125, 132, 147, 156, 171, 173, 176, 180, 180, 189, 195, 199, 211, 213, 220, 221, 239, 243, 259, 260, 324, 325, 453, 462, 465, 468, 468, 471, 482, 484, 720, 722, 723, 729, 868, 879, 892, 899, 1192, 1201, 1208, 1213, 1233, 1237, 1241, 1243]}, "(0, ζ, 0)": {"ζ = 0": [0, 0, 0, 60, 64, 66, 71, 83, 84, 85, 96, 108, 116, 124, 135, 150, 152, 155, 161, 163, 170, 173, 187, 188, 194, 201, 207, 210, 213, 224, 231, 236, 238, 243, 309, 319, 449, 451, 473, 474, 476, 484, 498, 533, 718, 722, 722, 726, 866, 874, 876, 941, 1194, 1201, 1204, 1214, 1221, 1237, 1240, 1244], "ζ = 1/2*": [24, 38, 53, 57, 66, 75, 76, 77, 82, 88, 94, 107, 118, 123, 134, 139, 147, 157, 157, 163, 169, 177, 183, 189, 198, 200, 204, 212, 221, 222, 236, 238, 244, 246, 313, 321, 460, 462, 464, 468, 472, 482, 485, 516, 719, 722, 723, 727, 866, 870, 889, 922, 1195, 1199, 1202, 1215, 1228, 1238, 1240, 1244], "ζ = 1": [28, 37, 57, 63, 74, 77, 79, 79, 86, 91, 94, 105, 110, 110, 125, 132, 147, 156, 171, 173, 176, 180, 180, 189, 195, 199, 211, 213, 220, 221, 239, 243, 259, 260, 324, 325, 453, 462, 465, 468, 468, 471, 482, 484, 720, 722, 723, 729, 868, 879, 892, 899, 1192, 1201, 1208, 1213, 1233, 1237, 1241, 1243]}, "(0, 0, ζ)": {"ζ = 0": [0, 0, 0, 60, 64, 66, 71, 83, 84, 85, 96, 108, 116, 124, 135, 150, 152, 155, 161, 163, 170, 173, 187, 188, 194, 201, 207, 210, 213, 224, 231, 236, 238, 243, 309, 319, 449, 451, 473, 474, 476, 484, 498, 533, 718, 722, 722, 726, 866, 874, 876, 941, 1194, 1201, 1204, 1214, 1221, 1237, 1240, 1244], "ζ = 1/4*": [19, 27, 49, 61, 61, 66, 72, 75, 78, 96, 96, 114, 118, 124, 135, 145, 148, 149, 155, 161, 169, 174, 189, 190, 197, 201, 202, 215, 217, 224, 232, 233, 245, 256, 305, 308, 451, 451, 473, 475, 477, 484, 498, 522, 719, 721, 723, 725, 872, 879, 884, 931, 1192, 1201, 1205, 1211, 1227, 1237, 1240, 1243], "ζ = 1/2": [38, 38, 49, 49, 65, 65, 71, 71, 86, 86, 109, 109, 127, 127, 136, 136, 145, 145, 157, 157, 172, 172, 190, 190, 199, 199, 212, 212, 222, 222, 230, 230, 267, 267, 293, 293, 452, 452, 473, 473, 481, 481, 504, 504, 720, 720, 724, 724, 879, 879, 908, 908, 1194, 1194, 1210, 1210, 1233, 1233, 1241, 1241]}}, "density_of_states": {"bin_width_cm-1": 100, "percent_of_modes": [18, 24, 15, 2, 12, 1, 0, 7, 5, 2, 0, 3, 11]}, "mean_frequency_cm-1": 426, "mean_frequency_by_element_cm-1": {"Ba": 78, "La": 102, "B": 825, "O": 406}, "debye_temperature_of_the_mean_frequency_K": 818, "widest_gap_cm-1": 250, "branch_groups": [{"branches": 36, "range_cm-1": [0, 325], "kinetic_energy_percent": {"O": 61, "Ba": 17, "La": 17}}, {"branches": 8, "range_cm-1": [449, 533], "kinetic_energy_percent": {"O": 85, "B": 15}}, {"branches": 4, "range_cm-1": [718, 729], "kinetic_energy_percent": {"B": 79, "O": 21}}, {"branches": 4, "range_cm-1": [866, 941], "kinetic_energy_percent": {"O": 99}}, {"branches": 4, "range_cm-1": [1191, 1215], "kinetic_energy_percent": {"B": 68, "O": 32}}, {"branches": 4, "range_cm-1": [1221, 1246], "kinetic_energy_percent": {"B": 68, "O": 32}}], "zero_point_energy_meV_per_atom": 79.3, "vibrational_free_energy_meV_per_atom": {"50 K": 79, "100 K": 76, "200 K": 63, "298 K": 42, "600 K": -55, "1000 K": -236}, "vibrational_entropy_J_per_K_mol_atoms": {"50 K": 2.9, "100 K": 8.1, "200 K": 16.9, "298 K": 23.4, "600 K": 37.4, "1000 K": 49.1}, "isochoric_heat_capacity_J_per_K_mol_atoms": {"50 K": 5.1, "100 K": 10.1, "200 K": 15.1, "298 K": 17.8, "600 K": 21.9, "1000 K": 23.7}, "isochoric_specific_heat_at_298_K_J_per_g_K": 0.451, "mean_on_site_force_constant_N_per_m": {"Ba": 62, "La": 112, "B": 536, "O": 257}, "rms_displacement_along_one_axis_at_298_K_Å": {"Ba": 0.118, "La": 0.104, "B": 0.101, "O": 0.126}, "rms_displacement_along_one_axis_at_0_K_Å": {"Ba": 0.043, "La": 0.039, "B": 0.058, "O": 0.068}, "rms_displacement_by_axis_at_298_K_Å": {"Ba": {"a": 0.109, "b": 0.106, "c": 0.135}, "La": {"a": 0.124, "b": 0.097, "c": 0.091}, "B": {"a": 0.101, "b": 0.101, "c": 0.103}, "O": {"a": 0.134, "b": 0.119, "c": 0.134}}}, "structure": {"cell": {"a": 8.68, "b": 10.184, "c": 7.107, "beta": 111.39}, "sites": [["Ba", "4e", 0, 0.1441, 0.25], ["La", "4e", 0, 0.5973, 0.25], ["B", "8f", 0.2466, 0.3814, 0.2698], ["O", "8f", 0.0952, 0.3853, 0.1147], ["O", "8f", 0.1691, 0.2338, 0.679], ["O", "8f", 0.1995, 0.0072, 0.6185]], "relaxed_in": "r²SCAN", "starting_structure": "a calculated one from the Alexandria database"}, "ground_state": {"method": "r²SCAN", "program": "dft", "energy_above_hull_meV_per_atom": 89, "magnetic_order": "ferromagnetic", "kind_of_order_is_decided_in_this_method": false}, "notes_on_the_results": {"notes": ["The zone's boundary is listed only where a wave doubles the cell. The softest mode there has 52% of its kinetic energy on Ba and 42% on La. Ba moves furthest.", "It's calculated as a metal, without LO–TO splitting, so if the real crystal has a gap, the top of each band of modes may be too low.", "The forces are those of its calculated ferromagnetic order at 0 K.", "The remaining notes are on the crystal's structure and ground state.", "The magnetic order is undecided, since a rougher run with opposed spins, which are slight within the atomic spheres, ended near or below parallel spins and wasn't followed up.", "The crystal's carriers and moments are those of holes in its anions' p bands. A functional without exact exchange spreads such holes too far, and so can a hybrid on the same symmetric structure. A real crystal would probably trap them, on single anions or in bonds between two, and not be a magnetic metal."]}, "run_times": {"this_property": ["r²SCAN single point, 185 runs (spin-polarised): from 28 s (20 atoms, 192 k-points) to 5.0 min (40 atoms, 192 k-points) on 16 vCPUs, summing to 5.8 h.", "phonopy, phonon spectrum and thermal properties from given force constants (20 atoms): 2 s on 4 vCPUs (AMD EPYC).", "phonopy, phonon density of states from given force constants (20 atoms): 2 s on 4 vCPUs (AMD EPYC).", "phonopy, phonon dispersion from given force constants (20 atoms): 2 s on 4 vCPUs (AMD EPYC).", "Together these used 93 vCPU-hours."]}}